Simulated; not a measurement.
{"series": "Core levels after adsorption of compounds of Mo on bare α-Al₂O₃(0001)", "what_changes": "the ligands", "about": "These values are gathered from the members' own records, and the series may have further members that aren't given here. A pair of members is compared in the methods that have both. The methods disagree on it if two put it in opposite orders, each by more than any stated margin, and it's otherwise too close to tell if one is within that margin. Signs are counted likewise. A percentage is null where the mean size is within the margin. Agreement between methods doesn't show that they're right.", "quantities": [{"quantity": "shift from the substrate's own line, of a surface atom that the species has changed, in eV", "methods_and_checks": ["Plane-wave PAW DFT in VASP 6.6.1, as the difference of total energies with and without a core hole, corrected on a surface for the hole's periodic images. Each functional takes the same structure, which r²SCAN+rVV10 in our DFT code relaxed, mostly from a learned potential's proposal. Each element's binding energies are tied to one measured line, so the functionals' agreement on their size shows little, and it's their changes between members that test them. The runs have a frozen core, and on our test molecules r²SCAN's 2p shifts of Al, Si, P and S were on average 6 to 7% larger than all-electron PySCF's, by up to 0.6 eV, and some metals' were off by as large a share or more. A small shift whose initial- and final-state parts nearly cancel can be off by a larger one. A member with unlike atoms of an element gives the sort that its note names. Unless the quantity names an element, that atom can be of another element from one member to the next, as the one that binds comes first. Outside metals each face has its own zero, its vacuum level, so a change of binding energy between faces includes that of their potentials, and spectra wouldn't show it as it stands. Members can differ in their site and coverage, and their own records have the known errors."], "members": [{"member": "MoOCl4", "note": "1s of surface O bonded to Al, and to Mo of the species; its own record has a doubt; its sort is unchecked against measurements. Its energy was slow to settle, probably as electrons drifted into a level that the hole pulls down, so every functional's value may include some or all of that transfer. Its values, but for PBEsol's, are from a second start, which stops sooner, with less transfer of electrons, and where a transfer is real the first may be the better.", "HSE06": 1.75, "PBEsol": 1.38}, {"member": "MoF6", "note": "1s of surface O bonded to Al, and to Mo of the species; its own record has a doubt; its sort is unchecked against measurements. Its energy was slow to settle, probably as electrons drifted into a level that the hole pulls down, so every functional's value may include some or all of that transfer. Its values, but for PBEsol's, are from a second start, which stops sooner, with less transfer of electrons, and where a transfer is real the first may be the better.", "HSE06": 1.94, "PBEsol": 1.58}]}]}